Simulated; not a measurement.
{"material": "amorphous SiO₂/largely crystalline HfO₂ with an oxide layer of 75% Ge and 25% Sc", "family": "dipole layers between amorphous silica and largely crystalline hafnia", "design": {"dopant": "Ge", "codopant": "Sc", "share": 25}, "added_cations_1e14_per_cm2": {"Ge": 5.44, "Sc": 1.81}, "method": "Learned potentials made this structure. NEP89 quenched the two films, and PET-MAD relaxed them, and then, with every mass set to 25 u, melted the middle of the stack at 5000 K, held it at 3200 K for 4.5 ps, cooled it to 1400 K in 9 ps and then to 100 K, and relaxed it. r²SCAN at 500 eV (PAW, Γ point, dipole correction) then relaxed it for up to 12 steps, towards 0.12 eV/Å. Atoms tagged 0 stayed where the potentials put them, and those tagged 2 moved as one body. The undoped stacks' and crystalline oxides' values were calculated beforehand in the DFT code, with the same PAW files. A threshold shift is the vacuum step of a blank, which is the same stack with a layer of HfO₂, less this stack's.", "check_against_measurements": "This method missed its check: for six elements, differences between mean shifts were 0.32 V off, where 0.25 was allowed and predicting no change gives 0.44. That supports a large change's direction, and not its size. The other quantities are unchecked. No measured shift was compared for Ge. Measured with Sc alone, in other stacks: −0.05 V for a whole film of its oxide, with fixed charge taken out (Adachi et al., ECS Transactions 11(4), 157, 2007).", "limits": "There is no silicon channel, gate metal or fixed charge, and the layer was put at the interface by hand. The potentials have no explicit long-range electrostatics. PET-MAD's energies favour large dipoles more than r²SCAN's do, so it probably exaggerates differences between layers. The slab's free faces can set its gap. The melt's height is fixed by an assumed volume for each oxide, which the added thickness mostly repeats.", "note": "This is one small glass. Its step scatters from glass to glass by 0.6 to 1.2 V, depending on the layer, so only the mean of many is a prediction. A state's shares are as the DFT code divides it among the atoms, and another division would give other shares.", "zero_of_the_shifts": "The blank only adds HfO₂ to HfO₂, which should shift nothing, yet its vacuum step lies 0.26 ± 0.05 V from that of the stack with no layer, for an unknown cause. So the zero of these shifts is unsure by about that much, and those from the blank were mostly more negative than the measured ones. This layer's mean shift is negative from the blank and positive from the stack with no layer, so the calculation doesn't show which way it moves a threshold.", "threshold_shift_of_all_cells_V": {"mean": -0.176, "standard_error": 0.079, "cells": 125, "mean_from_the_stack_with_no_layer": 0.093}, "r2SCAN": {"vacuum_step_hafnia_less_silica_eV": -1.767, "slab_gap_eV": 3.874, "highest_filled_state_shares": {"O": 0.94, "Si": 0.0, "Hf": 0.05, "Ge": 0.0, "Sc": 0.0}, "lowest_empty_state_shares": {"O": 0.6, "Si": 0.01, "Hf": 0.13, "Ge": 0.25, "Sc": 0.01}, "threshold_shift_V": 0.761, "largest_force_left_eV_per_angstrom": 0.092, "dopants": {"Ge": {"effective_coordination_number": 4.1, "oxygen_bond_angstrom": 1.765, "share_of_its_oxygens_on_Si": 0.26, "share_of_its_oxygens_on_Hf": 0.57}, "Sc": {"effective_coordination_number": 3.28, "oxygen_bond_angstrom": 1.98, "share_of_its_oxygens_on_Si": 0.43, "share_of_its_oxygens_on_Hf": 0.29}}, "Si_O_Si_bridges": 43, "oxygens_on_one_Si": 10, "O_O_bonds": 0}, "structure_from_the_learned_potentials": {"cell_angstrom": [10.5, 10.5, 29.0], "elements": "O Si O Si O O O O O O Si O Si O O O O Si O Si O O O Si O O Si O O O O Si Si Si O O Si O Si O O O O O O O Si Si Si O Si O Si Si O Si O O O O Si O Si Si O O O O O O Si O O Hf O O Hf Hf Hf Hf O Hf O O Hf O Hf Hf Hf Hf O Hf O O O Hf O O Hf Hf O O O O O O O O O O O Hf Hf O O O O O Hf O Hf Hf O Hf Hf O O O Hf O O O O O O O Hf O O O O O O O O O O O Ge Sc Ge Ge O Ge O O O O O O O Ge Sc Ge O O O", "tags": "01110011101001001010010001100110000011100011000111010000011110111111101121121222211212222111122112211222212212121121222121121112222112111112121111111111111111111111111", "positions_angstrom": [[3.092, 1.121, 7.58], [0.749, 9.222, 10.548], [5.566, 6.043, 9.414], [5.879, 9.16, 12.203], [2.183, 6.984, 5.789], [3.866, 6.94, 7.829], [1.589, 2.134, 9.611], [0.074, 7.795, 10.185], [2.156, 0.949, 12.062], [9.058, 6.115, 8.498], [2.837, 10.039, 12.438], [5.565, 9.463, 7.422], [1.804, 0.98, 8.545], [0.4, 5.163, 10.055], [3.583, 2.873, 5.766], [0.832, 9.074, 6.427], [8.648, 1.462, 10.307], [8.568, 6.41, 6.988], [1.607, 10.052, 9.413], [7.041, 9.083, 7.983], [3.903, 4.361, 8.063], [1.904, 8.949, 11.69], [1.005, 6.893, 8.1], [4.42, 4.039, 6.549], [9.868, 6.897, 6.098], [5.542, 7.854, 11.328], [8.625, 0.357, 11.469], [9.535, 0.22, 5.419], [8.294, 2.97, 8.049], [0.069, 10.008, 14.376], [4.487, 10.118, 12.04], [8.001, 0.454, 5.952], [0.483, 0.132, 6.154], [3.167, 1.306, 5.975], [6.786, 10.088, 5.214], [8.024, 4.979, 6.365], [3.192, 5.974, 12.038], [7.788, 6.509, 10.857], [8.055, 5.083, 11.602], [7.524, 7.674, 7.23], [7.779, 2.079, 5.773], [0.487, 0.898, 7.601], [6.993, 8.557, 9.483], [9.543, 4.996, 12.248], [7.997, 10.326, 7.481], [5.934, 3.531, 6.755], [3.774, 6.914, 6.185], [7.748, 2.611, 9.563], [2.153, 2.291, 11.126], [2.851, 9.85, 14.051], [7.532, 3.424, 6.697], [3.425, 7.111, 13.174], [3.947, 5.738, 8.936], [5.308, 9.598, 5.825], [4.627, 8.132, 5.473], [0.841, 7.464, 6.576], [4.285, 0.281, 5.407], [6.254, 2.045, 9.598], [8.057, 9.953, 15.019], [9.912, 9.945, 11.143], [9.202, 0.412, 14.415], [4.343, 5.45, 5.721], [10.462, 6.484, 9.249], [6.462, 7.152, 10.184], [7.87, 3.928, 10.504], [1.619, 5.651, 12.381], [3.688, 2.637, 10.93], [3.172, 6.0, 10.346], [8.874, 0.968, 12.944], [1.712, 0.873, 5.342], [0.511, 4.76, 11.625], [1.054, 3.252, 11.812], [3.702, 3.183, 21.779], [6.593, 8.668, 18.31], [2.108, 6.686, 18.242], [8.902, 8.429, 23.734], [1.28, 8.576, 18.303], [10.199, 3.178, 23.362], [2.288, 8.431, 22.261], [4.951, 3.179, 23.364], [6.422, 10.179, 21.972], [6.696, 1.524, 18.56], [5.103, 5.027, 20.223], [8.951, 6.678, 21.776], [9.291, 10.145, 19.714], [8.902, 1.431, 23.734], [10.199, 6.678, 23.362], [10.2, 10.178, 23.363], [7.536, 1.429, 22.258], [1.268, 4.806, 17.744], [6.179, 8.605, 13.669], [3.88, 3.198, 19.799], [0.103, 10.174, 17.929], [8.951, 10.178, 21.776], [3.653, 8.432, 23.737], [4.422, 4.183, 16.538], [10.202, 1.408, 19.793], [3.652, 4.935, 23.738], [2.286, 4.932, 22.262], [3.691, 6.607, 19.59], [2.684, 5.13, 16.073], [0.843, 4.929, 23.784], [3.652, 1.432, 23.736], [8.902, 4.93, 23.735], [1.174, 6.681, 21.973], [7.828, 8.503, 20.043], [8.952, 3.179, 21.776], [6.096, 8.428, 23.782], [10.381, 8.358, 19.837], [6.424, 3.178, 21.973], [7.319, 6.548, 18.404], [4.95, 10.178, 23.363], [9.967, 1.469, 17.286], [2.567, 8.59, 19.976], [6.095, 1.428, 23.785], [0.439, 2.996, 18.026], [1.173, 3.179, 21.975], [1.174, 10.181, 21.974], [7.537, 4.929, 22.258], [7.739, 1.408, 20.209], [2.286, 1.43, 22.262], [9.102, 6.741, 19.52], [5.413, 4.517, 14.942], [7.536, 8.429, 22.259], [3.997, 10.326, 19.694], [10.311, 5.119, 19.34], [2.71, 1.486, 20.201], [3.702, 10.18, 21.778], [4.95, 6.678, 23.362], [6.422, 6.678, 21.971], [3.702, 6.682, 21.778], [7.803, 4.75, 20.028], [5.147, 1.618, 19.888], [0.844, 8.429, 23.786], [5.837, 3.51, 18.158], [9.934, 7.469, 17.564], [9.41, 3.237, 19.67], [4.769, 5.76, 17.899], [8.398, 2.625, 18.009], [0.844, 1.428, 23.786], [4.204, 4.774, 12.408], [6.095, 4.928, 23.784], [0.55, 7.075, 14.722], [5.0, 8.22, 19.448], [2.883, 0.033, 18.016], [8.028, 10.391, 18.101], [1.553, 1.135, 16.04], [9.369, 1.625, 15.444], [1.569, 10.009, 15.222], [2.431, 6.887, 14.884], [6.313, 5.132, 18.926], [9.848, 6.706, 15.909], [6.249, 8.293, 16.422], [2.978, 1.502, 17.059], [5.873, 2.514, 12.831], [8.322, 7.034, 15.097], [2.928, 3.163, 17.911], [2.542, 4.84, 20.054], [4.355, 2.078, 16.196], [5.513, 10.383, 18.25], [1.98, 8.659, 16.261], [5.605, 4.159, 13.246], [5.287, 1.628, 11.227], [7.245, 8.416, 15.037], [7.054, 10.201, 11.633], [7.017, 5.071, 12.822], [10.305, 5.104, 16.455]]}, "structure_after_r2SCAN": {"cell_angstrom": [10.5, 10.5, 29.0], "elements": "O Si O Si O O O O O O Si O Si O O O O Si O Si O O O Si O O Si O O O O Si Si Si O O Si O Si O O O O O O O Si Si Si O Si O Si Si O Si O O O O Si O Si Si O O O O O O Si O O Hf O O Hf Hf Hf Hf O Hf O O Hf O Hf Hf Hf Hf O Hf O O O Hf O O Hf Hf O O O O O O O O O O O Hf Hf O O O O O Hf O Hf Hf O Hf Hf O O O Hf O O O O O O O Hf O O O O O O O O O O O Ge Sc Ge Ge O Ge O O O O O O O Ge Sc Ge O O O", "tags": "01110011101001001010010001100110000011100011000111010000011110111111101121121222211212222111122112211222212212121121222121121112222112111112121111111111111111111111111", "positions_angstrom": [[3.092, 1.121, 7.58], [0.683, 9.276, 10.54], [5.563, 6.06, 9.424], [5.843, 9.304, 12.121], [2.183, 6.984, 5.789], [3.866, 6.94, 7.829], [1.646, 2.166, 9.583], [-0.016, 7.873, 10.139], [2.151, 1.015, 12.007], [9.058, 6.115, 8.498], [2.81, 10.095, 12.362], [5.565, 9.463, 7.422], [1.804, 0.98, 8.545], [0.475, 5.256, 10.087], [3.583, 2.873, 5.766], [0.832, 9.074, 6.427], [8.605, 1.43, 10.123], [8.568, 6.41, 6.988], [1.58, 10.077, 9.419], [7.041, 9.083, 7.983], [3.903, 4.361, 8.063], [1.846, 9.001, 11.67], [1.005, 6.893, 8.1], [4.42, 4.039, 6.549], [9.868, 6.897, 6.098], [5.51, 7.964, 11.302], [8.582, 0.457, 11.385], [9.535, 0.22, 5.419], [8.294, 2.97, 8.049], [0.14, 10.611, 14.185], [4.443, 10.243, 11.955], [8.001, 0.454, 5.952], [0.483, 0.132, 6.154], [3.167, 1.306, 5.975], [6.786, 10.088, 5.214], [8.024, 4.979, 6.365], [3.289, 6.1, 11.988], [7.699, 6.514, 10.969], [8.194, 5.14, 11.688], [7.524, 7.674, 7.23], [7.779, 2.079, 5.773], [0.487, 0.898, 7.601], [7.025, 8.543, 9.482], [9.687, 5.293, 12.307], [7.997, 10.326, 7.481], [5.934, 3.531, 6.755], [3.774, 6.914, 6.185], [7.802, 2.748, 9.606], [2.068, 2.39, 11.128], [2.795, 9.913, 13.991], [7.532, 3.424, 6.697], [3.368, 7.323, 13.061], [3.947, 5.738, 8.936], [5.308, 9.598, 5.825], [4.627, 8.132, 5.473], [0.841, 7.464, 6.576], [4.285, 0.281, 5.407], [6.244, 2.44, 9.839], [8.157, 10.326, 14.922], [9.885, 10.026, 11.186], [9.197, 0.866, 14.264], [4.343, 5.45, 5.721], [10.455, 6.521, 9.247], [6.434, 7.173, 10.213], [8.231, 3.987, 10.56], [1.828, 5.501, 12.413], [3.549, 2.957, 11.087], [3.154, 6.1, 10.309], [8.764, 1.274, 12.771], [1.712, 0.873, 5.342], [0.58, 4.831, 11.651], [0.859, 3.242, 11.769], [3.547, 3.949, 21.689], [6.471, 9.409, 18.249], [1.943, 7.403, 18.218], [8.748, 9.196, 23.644], [1.131, 9.295, 18.232], [10.045, 3.944, 23.272], [2.133, 9.197, 22.171], [4.797, 3.945, 23.274], [6.268, 10.945, 21.882], [6.516, 2.276, 18.433], [4.944, 5.798, 20.176], [8.797, 7.444, 21.686], [9.165, 10.894, 19.635], [8.748, 2.198, 23.644], [10.044, 7.444, 23.272], [10.046, 10.944, 23.273], [7.382, 2.195, 22.168], [1.198, 5.456, 17.765], [6.12, 8.878, 13.634], [3.731, 3.907, 19.716], [-0.016, 10.937, 17.855], [8.797, 10.944, 21.686], [3.499, 9.198, 23.647], [4.338, 4.894, 16.51], [10.065, 2.142, 19.808], [3.498, 5.702, 23.648], [2.132, 5.698, 22.172], [3.555, 7.357, 19.501], [2.612, 5.853, 16.058], [0.689, 5.695, 23.694], [3.498, 2.198, 23.646], [8.748, 5.696, 23.645], [1.02, 7.447, 21.883], [7.69, 9.281, 19.964], [8.798, 3.945, 21.686], [5.941, 9.194, 23.692], [10.229, 9.099, 19.768], [6.27, 3.944, 21.883], [7.187, 7.305, 18.366], [4.796, 10.944, 23.273], [9.755, 2.163, 17.14], [2.424, 9.342, 19.91], [5.94, 2.195, 23.695], [0.291, 3.636, 17.923], [1.019, 3.945, 21.885], [1.019, 10.947, 21.884], [7.383, 5.695, 22.168], [7.579, 2.238, 20.093], [2.132, 2.196, 22.172], [8.99, 7.462, 19.436], [5.353, 5.056, 14.903], [7.382, 9.196, 22.169], [3.861, 11.04, 19.614], [10.156, 5.81, 19.286], [2.566, 2.244, 20.113], [3.547, 10.946, 21.688], [4.796, 7.444, 23.272], [6.268, 7.444, 21.881], [3.548, 7.448, 21.688], [7.647, 5.495, 19.963], [5.002, 2.342, 19.798], [0.69, 9.195, 23.696], [5.718, 4.281, 18.136], [9.809, 8.166, 17.49], [9.23, 3.917, 19.572], [4.656, 6.514, 17.831], [8.243, 3.332, 17.863], [0.69, 2.194, 23.696], [4.599, 5.186, 12.21], [5.94, 5.694, 23.694], [0.473, 7.677, 14.652], [4.859, 8.958, 19.375], [2.749, 0.742, 17.951], [7.911, 11.158, 18.006], [1.704, 1.751, 15.746], [9.31, 2.131, 15.246], [1.581, 10.571, 15.111], [2.373, 7.519, 14.776], [6.168, 5.901, 18.891], [9.794, 7.308, 15.869], [6.178, 9.008, 16.36], [2.964, 2.154, 16.937], [5.621, 2.691, 13.063], [8.207, 7.468, 15.133], [2.809, 3.835, 17.78], [2.387, 5.538, 19.916], [4.463, 2.73, 16.298], [5.382, 11.097, 18.19], [1.846, 9.295, 16.264], [5.672, 4.396, 13.324], [5.152, 1.923, 11.36], [7.198, 8.885, 14.995], [7.032, 10.302, 11.561], [7.295, 4.877, 12.981], [10.257, 5.746, 16.46]]}, "run_times": ["melt and quench of 2 cells with the learned potential PET-MAD, 64 runs (167 atoms): 2,068 to 11,118 s each on 4 vCPUs (AMD EPYC, Intel Xeon).", "r²SCAN relaxation, 128 runs (167 atoms): 99 to 1,210 s each on 16 vCPUs (AMD EPYC, Intel Xeon).", "HSE06 single point, 4 runs (167 atoms): 429 to 736 s each on 16 vCPUs (AMD EPYC)."]}